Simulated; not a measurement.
{"formula": "MgCoSi2O6", "space_group": "C2/c", "property": "electric field gradients and quadrupole couplings", "method": {"name": "r²SCAN+U (U = 2.3 eV on Co)", "program": "dft", "known_error": "In our tests on 74 crystals, none a known magnet or with a U, 83 quadrupole couplings lay typically 10% from the measured ones, but small ones can be far off, and in four salts with nearly degenerate d orbitals Fe's Mössbauer splittings were mostly 1.6 to 3 times too large."}, "notes": ["The gradients are for atoms at rest. Vzz is the tensor's principal value of largest size. A coupling is the size of eQVzz/h, for the isotope's tabulated quadrupole moment Q (Stone, IAEA, INDC(NDS)-0833, 2021). A site's number counts its element's sites in the structure's order.", "The gradients are those of the magnetic state, whose order, uneven filling of the orbitals or slight distortion can give a site a gradient or an asymmetry that the structure's symmetry forbids. Where it makes a site's atoms differ, the largest is given. An NQR line leaves out the hyperfine field of that order, which would split it.", "The remaining notes are on the crystal's structure and ground state.", "In our tests on oxides, the gap in r²SCAN with a U missed measured ones by 0.5 eV on average, and was about as often too wide as too narrow.", "r²SCAN+U can choose the wrong magnetic order, or give one to a crystal that really has none."], "caution": "The crystal's structure or ground state is in some doubt; see the notes after the results.", "values": {"sites": {"Mg": {"Vzz_1e21_V_per_m2": -2.33, "asymmetry": 0.05, "isotope": "25Mg", "quadrupole_coupling_size_MHz": 11.2, "highest_NQR_line_MHz": 3.36}, "Co": {"Vzz_1e21_V_per_m2": 9.78, "asymmetry": 0.69, "Vzz_axis": "at 51° to its shortest bond (to O)", "isotope": "59Co", "quadrupole_coupling_size_MHz": 99.3, "highest_NQR_line_MHz": 20.2}, "Si": {"Vzz_1e21_V_per_m2": -3.75, "asymmetry": 0.43}, "O1": {"Vzz_1e21_V_per_m2": 4.86, "asymmetry": 0.39, "isotope": "17O", "quadrupole_coupling_size_MHz": 3.01, "highest_NQR_line_MHz": 0.878}, "O2": {"Vzz_1e21_V_per_m2": 5.64, "asymmetry": 0.47, "isotope": "17O", "quadrupole_coupling_size_MHz": 3.49, "highest_NQR_line_MHz": 1.01}, "O3": {"Vzz_1e21_V_per_m2": 8.14, "asymmetry": 0.65, "isotope": "17O", "quadrupole_coupling_size_MHz": 5.04, "highest_NQR_line_MHz": 1.41}}}, "structure": {"cell": {"a": 10.072, "b": 8.788, "c": 5.342, "beta": 112.36}, "sites": [["Mg", "4e", 0, 0.2407, 0.25], ["Co", "4e", 0, 0.5964, 0.25], ["Si", "8f", 0.2068, 0.0896, 0.7038], ["O", "8f", 0.1197, 0.405, 0.1674], ["O", "8f", 0.1215, 0.2466, 0.6524], ["O", "8f", 0.1514, 0.026, 0.3869]], "relaxed_in": "r²SCAN+U (U = 2.3 eV on Co)", "starting_structure": "a calculated one from the Alexandria database"}, "ground_state": {"method": "r²SCAN+U", "program": "dft", "energy_above_hull_meV_per_atom": 25, "magnetic_order": "antiferromagnetic"}, "notes_on_the_results": {"notes": ["By Löwdin's projections, Co's d orbitals hold 7.22 electrons, and dxy + dx²−y² − (dxz + dyz)/2 − dz² is +0.34, with z along the axis of Vzz. These counts move charge from anions to cations, so they compare only between sites with like neighbours, and to about 0.03 electron. A positive imbalance makes Vzz more positive, but uneven p orbitals, which aren't counted, often outweigh it.", "The remaining notes are on the crystal's structure and ground state.", "The crystal lies 25 meV per atom above another structure of this formula, one from the Materials Project in space group Pbca.", "The electrons with a U may settle in several states, and this is the lowest that a search found in this cell."]}, "run_times": {"this_property": ["r²SCAN+U single point with electric field gradients (40 atoms, 112 k-points, spin-polarised): 30 s on 16 vCPUs (AMD EPYC).", "r²SCAN+U single point (40 atoms, 112 k-points, spin-polarised): 60 s on 16 vCPUs (AMD EPYC).", "Together these used 24 vCPU-minutes."]}}